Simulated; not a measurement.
{"formula": "PtSn", "space_group": "P6_3/mmc", "property": "relaxed structure and ground state", "method": {"name": "vdW-DF-cx", "program": "VASP 6.6.1", "in_general": "The crystal is relaxed with density functional theory in VASP, a plane-wave PAW code, using vdW-DF-cx, a nonlocal van der Waals functional, with spin. DFT starts from a learned potential's guess (PET-MAD or PET-OMat) where that lies near the starting structure, and from the starting structure too where the guess goes far. A few collinear magnetic orders are tried wherever a moment survives, and the relaxation keeps the starting symmetry unless such an order lowers it. All this is at 0 K, for perfectly ordered crystals, without zero-point energy, spin–orbit coupling or a Hubbard U. VASP gives the energies, forces and stresses, and our own optimiser moves the atoms and the cell, with the stress corrected for the finite cutoff."}, "structure": {"cell": {"a": 4.128, "c": 5.458}, "sites": [["Pt", "2a", 0, 0, 0], ["Sn", "2c", "1/3", "2/3", 0.25]], "relaxed_in": "vdW-DF-cx", "starting_structure": "a measured one from the Crystallography Open Database", "before_relaxation": {"space_group": "P6_3/mmc", "cell": {"a": 4.108, "c": 5.45}, "sites": [["Pt", "2a", 0, 0, 0], ["Sn", "2c", "1/3", "2/3", 0.25]]}}, "values": {"volume_Å3_per_atom": 20.14, "density_g_per_cm3": 12.94, "formation_energy_eV_per_atom": -0.559, "band_gap_eV": 0.0, "magnetic_order": "none"}, "measured": ["Measured at an unlisted temperature: a = 4.108 Å and c = 5.450 Å (Durussel et al., Journal of Alloys and Compounds 215, 175, 1994; COD 1539840). The relaxed volume is 1.1% larger."], "notes_on_the_results": {"notes": ["Relaxed PtSn: space group P6_3/mmc, 4 atoms in the primitive cell, 20.14 Å³ per atom, 12.94 g/cm³", "Neighbours: Pt has 2 Pt at 2.73 Å and 6 Sn at 2.75 Å. Sn has 6 Pt at 2.75 Å. The shortest Sn–Sn distance is 3.62 Å.", "Formation energy: −0.559 eV per atom, from fcc Pt (space group Fm-3m) and white Sn (space group I4_1/amd; vdW-DF-cx puts this form 56 meV per atom lower than grey Sn).", "Magnetism: no moments. No lower state came from starting with parallel spins.", "Band gap (vdW-DF-cx): none, so it is a metal. The density of states at the Fermi level, averaged over about 0.1 eV, is 0.37 per eV per atom."]}, "run_times": {"this_calculation": ["VASP, vdW-DF-cx single point, 3 runs (4 atoms, light settings): from 25 s (100 k-points, spin-polarised) to 45 s (384 k-points, spin-polarised) on 16 vCPUs (AMD EPYC), summing to 96 s.", "The learned potential PET-OMat, finite-difference Hessian to precondition DFT's relaxation, 2 runs (4 atoms): 7 to 11 s each on 4 vCPUs (AMD EPYC).", "VASP, vdW-DF-cx relaxation, 2 runs (4 atoms): 82 s (294 k-points, 3 steps) and 3.1 min (1,690 k-points, 4 steps) on 16 vCPUs (AMD EPYC).", "VASP, vdW-DF-cx single point with band energies (4 atoms, 700 k-points, bands at 146 k-points): 82 s on 16 vCPUs (AMD EPYC).", "Together these used 2.0 vCPU-hours."]}}